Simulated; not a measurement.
{"formula": "LaNb3O9", "space_group": "C2", "property": "spontaneous polarisation and its reversal", "method": {"name": "r²SCAN, by the Berry phase along a path from a relaxed non-polar structure, at 0 K", "program": "The DFT code, with our own scripts for that structure, the path, the branch and the barrier", "known_error": "In our tests on 22 ferroelectric phases, the polarisation at 0 K was typically 28% from the one measured at finite temperature and usually too high, by half or more in all five with barriers under 5 meV per atom. At worst it was 6.6 times the measured one in SrBi₂Ta₂O₉ and 3.5 times in Sn₂P₂S₆, or 1.9 and 2.3 times other published values, which we took up only after seeing those misses. No measurement tests the barrier or the field."}, "notes": ["The polarisation is the change from the reference, a non-polar structure halfway to the reversed crystal, on the one branch that the Berry phase follows over 6 points of a path from there to the crystal, which are interpolated and not relaxed. It is the charge that this route carries, and one that moves other atoms, or turns whole molecules, can give another size or the opposite sign.", "The reference was relaxed with its symmetry held, and is given with its own axes, origin and order of sites.", "The shifts of the crystal's sites run from the reference to the crystal, and are measured from the mean of the O atoms.", "The reference is the top of the path. Another route could be easier.", "Of four far references that were found, DFT was given only the one that a learned potential, PET-OMat, chose after relaxing each itself. No value here is the potential's.", "References were sought only in the crystal's primitive cell. An antipolar order that needs a larger cell wasn't tried, and could lie far lower, even below the crystal.", "The remaining notes are on the crystal's structure and ground state.", "The gap in r²SCAN is typically 20 to 30% too narrow, by our tests."], "caution": "Some of these results are doubtful; see the notes after them.", "structure": {"cell": {"a": 16.776, "b": 5.578, "c": 9.688, "beta": 125.5}, "sites": [["La", "4c", 0.1691, 0, 0.3373], ["Nb", "4c", 0.0755, 0.501, 0.4109], ["Nb", "4c", 0.0844, 1.0042, 0.9174], ["Nb", "4c", 0.2479, 1.0007, 0.762], ["O", "2a", 0, 0.9838, 0], ["O", "2b", 0, 0.4761, 0.5], ["O", "4c", 0.0092, 0.2203, 0.2527], ["O", "4c", 0.009, 0.7403, 0.249], ["O", "4c", 0.164, 0.7403, 0.0972], ["O", "4c", 0.1659, 0.2214, 0.0984], ["O", "4c", 0.1662, 0.978, 0.8364], ["O", "4c", 0.1734, 0.2219, 0.5761], ["O", "4c", 0.1736, 0.7238, 0.5767], ["O", "4c", 0.1751, 0.4663, 0.3512]], "relaxed_in": "r²SCAN", "starting_structure": "a calculated one from the Alexandria database"}, "values": {"spontaneous_polarisation_μC_per_cm2": 33.7, "switching_barrier_upper_bound_meV_per_atom": 1.1, "polar_well_depth_upper_bound_meV_per_atom": 1.1, "ideal_switching_field_upper_bound_MV_per_cm": 1.1, "its_components_along_the_axes_μC_per_cm2": {"b": 33.7}, "quanta_between_branches_μC_per_cm2": {"b": 24.2}, "shifts_along_the_polarisation_Å": {"La": 0.13, "Nb1": 0.13, "Nb2": 0.15, "Nb3": 0.13, "O1": 0.04, "O2": 0.0, "O3": 0.03, "O4": 0.01, "O5": 0.04, "O6": 0.01, "O7": 0.01, "O8": -0.02, "O9": -0.02, "O10": -0.06}, "reference_band_gap_eV": 2.32, "reference_energy_above_the_crystal_meV_per_atom": 1.1, "reference_structure": {"space_group": "C2/m", "cell": {"a": 16.697, "b": 5.537, "c": 9.747, "beta": 125.32}, "sites": [["La", "4i", 0.1696, 0, 0.0001], ["Nb", "4i", 0.0885, 0, 0.2489], ["Nb", "4i", 0.2412, 0, 0.7294], ["Nb", "4i", 0.4287, 0, 0.2601], ["O", "2a", 0, 0, 0], ["O", "2d", 0, 0.5, 0.5], ["O", "4i", 0.166, 0, 0.4947], ["O", "4i", 0.3241, 0, 0.0042], ["O", "8j", 0.0093, 0.2386, 0.7678], ["O", "8j", 0.1641, 0.2432, 0.2298], ["O", "8j", 0.1734, 0.2487, 0.7681]]}}, "ground_state": {"method": "r²SCAN", "program": "dft", "energy_above_hull_meV_per_atom": 25, "magnetic_order": "none"}, "notes_on_the_results": {"notes": ["The ideal field comes from the path's steepest slope of the energy against the polarisation, with the whole crystal turning over at once. That is 3.1 times the path's mean slope, against 1.5 in a simple double well. Much of it may therefore arise because the points between the ends aren't relaxed. Real crystals switch at far lower fields, by moving the walls between domains, if they don't break down first.", "The path has a gap at every point that was calculated.", "The search went on to far references, which take a large shear, or a shift of over 1.2 Å for some atom or 0.56 Å as a root mean square. Their paths' values are printed only for comparison, since a real crystal may well not switch by so long a route.", "A far one, in space group P-1, lies 128 meV per atom above the crystal. Its unrelaxed path's barrier is 128 meV per atom, and it carries 15.5 μC/cm².", "The remaining notes are on the crystal's structure and ground state.", "The crystal lies 25 meV per atom above another structure of this formula, one from Alexandria in space group P2_1/m."]}, "run_times": {"this_property": ["r²SCAN relaxation, 3 runs (26 atoms): from 8 s (24 k-points, 2 steps) to 24 s (24 k-points, 13 steps) on 16 vCPUs (AMD EPYC), summing to 43 s.", "r²SCAN single point, 2 runs (26 atoms, 120 k-points): 11 to 22 s each on 16 vCPUs (AMD EPYC).", "r²SCAN single point with band energies, 5 runs (26 atoms): from 8 s (36 k-points, bands at 26 k-points) to 21 s (24 k-points, bands at 113 k-points) on 16 vCPUs (AMD EPYC), summing to 67 s.", "r²SCAN single point with Berry-phase polarisation, 15 runs (26 atoms, 5×5×5 k-mesh): 15 to 42 s each on 16 vCPUs (AMD EPYC), summing to 6.8 min.", "The learned potential PET-OMat, screening of polarisation-switching paths (26 atoms, 4 paths): 19 s on 4 vCPUs (Intel Xeon).", "Together these used 2.5 vCPU-hours."]}}